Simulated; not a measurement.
{"formula": "YAgGa6", "space_group": "P4/mmm", "property": "relaxed structure and formation energy", "method": {"name": "r²SCAN", "program": "dft", "known_error": "On alloys and other crystals with few anions or none in our tests, it missed measured formation enthalpies by 0.05 eV per atom and volumes by 1.5% on average. Its competing phases and elements may have used any of our builds. Put on one zero, their energies agreed within 0.13 meV per atom in nine of ten, but about one magnetic run in fifty ended in another state."}, "notes": ["A learned potential took the relaxation's first steps, and DFT finished it. No distortion of lower symmetry was looked for, except any that an order of spins or orbitals brings, so the crystal may be unstable against one.", "The hull is built from a list of measured and predicted phases of these elements, in the same method. Most of those were relaxed by a learned potential and then loosely by DFT, which in a few left the potential's cell as it was.", "In our tests the cohesive energies of 22 transition metals missed by 0.4 eV per atom on average, and a compound carries its elements' errors in proportion.", "The states at the Fermi level are averaged over about 0.1 eV.", "A label such as Ga1 counts that element's sites, in the structure's order.", "The formation energy is relative to hcp Y (ferromagnetic in r²SCAN, unlike the real metal; the moments lower that metal by about 40 meV per Y atom), fcc Ag and α-Ga.", "Our list of phases has no other structure of this formula, so none was compared."], "structure": {"cell": {"a": 4.491, "c": 7.578}, "sites": [["Y", "1a", 0, 0, 0], ["Ag", "1b", 0, 0, 0.5], ["Ga", "2h", 0.5, 0.5, 0.157], ["Ga", "4i", 0, 0.5, 0.3212]], "relaxed_in": "r²SCAN", "before_relaxation": {"source": "a calculated one from the Alexandria database", "space_group": "P4/mmm", "cell": {"a": 4.544, "c": 7.68}, "sites": [["Y", "1a", 0, 0, 0], ["Ag", "1b", 0, 0, 0.5], ["Ga", "2h", 0.5, 0.5, 0.157], ["Ga", "4i", 0, 0.5, 0.3191]]}}, "values": {"formation_energy_eV_per_atom": -0.248, "energy_above_hull_meV_per_atom": 56, "cohesive_energy_eV_per_atom": 3.25, "band_gap_eV": 0.0, "states_at_fermi_level_per_eV_per_atom": 0.17, "unenhanced_sommerfeld_coefficient_mJ_per_K2_per_mol_of_atoms": 0.4, "density_g_per_cm3": 6.68, "volume_Å3_per_atom": 19.11, "magnetic_order": "none", "dimensions_of_bonding": 3, "is_polar": false, "nearest_neighbours_Å": {"Ga–Ga": 2.38, "Ag–Ga": 2.62, "Y–Ga": 3.31}, "neighbours": {"Y": "16 Ga (8 at 3.31 and 8 at 3.39 Å)", "Ag": "8 Ga at 2.62 Å [cube]", "Ga1": "5 Ga (1 at 2.38 and 4 at 2.57 Å) and 4 Y at 3.39 Å", "Ga2": "7 Ga (2 at 2.57, 1 at 2.71 and 4 at 3.18 Å), 2 Ag at 2.62 Å and 2 Y at 3.31 Å"}, "shortest_distances_of_other_pairs_Å": {"Y–Ag": 3.79}, "lowest_mixture_of_other_formulas": [{"formula": "YGa6", "space_group": "P4/nbm", "share_of_atoms": 0.799, "formation_energy_eV_per_atom": -0.345, "structure_is_from": "the Materials Project"}, {"formula": "Ag7Ga2", "space_group": "P-62m", "share_of_atoms": 0.147, "formation_energy_eV_per_atom": -0.014, "structure_is_by_analogy": true}, {"formula": "YAgGa3", "space_group": "I-4m2", "share_of_atoms": 0.054, "formation_energy_eV_per_atom": -0.479, "structure_is_by_analogy": true}], "energy_above_that_mixture_meV_per_atom": 56}, "notes_on_the_results": {"notes": ["No lower state came from starting with parallel or opposed spins.", "Its electrons could fill whole bands, but these overlap the next by at least 1.23 eV."]}, "run_times": {"relaxation_and_ground_state": ["The learned potential PET-MAD, first guess at the structure, which DFT may not use (8 atoms): 12 s on 4 vCPUs (Intel Xeon).", "r²SCAN single point, 9 runs: from 8 s (8 atoms, 256 k-points, light settings) to 29 s (16 atoms, 128 k-points, spin-polarised, light settings) on 4 vCPUs (AMD EPYC), summing to 2.5 min.", "r²SCAN single point (16 atoms, 96 k-points, spin-polarised, light settings): 10 s on 16 vCPUs (AMD EPYC).", "r²SCAN relaxation (8 atoms, 294 k-points, 4 steps): 20 s on 4 vCPUs (AMD EPYC).", "r²SCAN single point with band energies (8 atoms, 294 k-points, bands at 160 k-points): 18 s on 4 vCPUs (AMD EPYC).", "Together these used 16 vCPU-minutes."]}}